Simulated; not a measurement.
{"molecule": "Ti(C5Me5)(OMe)2", "what": "How dimethoxo(pentamethylcyclopentadienyl)titanium ionises, takes up an electron and breaks into ions, in the gas", "formula": "C12H21O2Ti", "ligands": {"C5Me5": "pentamethylcyclopentadienyl", "OMe": "methoxo"}, "about": "Each species is calculated as one molecule in vacuum, in its lowest form found. Molecules are chosen to fill series, and some have never been made.", "series": ["The ions of Ti(OMe)2X, in the gas", "The ions of Ti(C5Me5)(OMe)ₙ, in the gas", "Ions by the loss of X from Ti(OMe)2X, in the gas", "Ions by the loss of C5Me5 from Ti(C5Me5)(OMe)ₙ, in the gas", "Ions by the loss of OMe from Ti(OMe)2X, in the gas", "Ions by the loss of OMe from Ti(C5Me5)(OMe)ₙ, in the gas"], "method": {"program": "PySCF 2.15.1, with density fitting. Our own code converges most of its orbitals, by direct minimisation, moves the atoms, and does some of its sums in a faster order.", "structures": "Relaxed in ωB97X-D3(BJ) and def2-TZVP (def2-SVP on C and H past 12 atoms), with core potentials beyond Kr, and with diffuse s and p functions for an anion. Differences of its forces gave the harmonic vibrations. Hirshfeld's charges and spins rest on spherical, spin-restricted Hartree–Fock atoms in their ground configurations, with fractional fillings.", "search": "A neutral's shapes, conformers and spins were searched with the learned potential OrbMol-v2, and then with DFT. Each ion was relaxed in its likely spins, first in def2-SVP, from the neutral's structure, from forms that the potential proposed and, with up to 8 atoms, from stretched and bent ones. It's the lowest form that any start reached, even if its bonds changed. Other isomers weren't searched for, and may lie lower.", "energies": "Differences of single points on those structures, with all electrons and scalar relativity (X2C), in x2c-TZVPPall with diffuse s, p and d functions (on H, x2c-TZVPall with a diffuse s). Each electronic state is the lowest found in ωB97X-D3(BJ), and the other methods start from it. Open shells are unrestricted, and so is a singlet where that was found to lower it. The main method is ωB97M-V, whose VV10 term is added after convergence, and B2GP-PLYP is a double hybrid. Each species has the spin that is lowest in ωB97M-V, unless all three other functionals put another lower. PBE0, and r²SCAN more so, tend to spread a hole or an extra electron too widely, which makes such ions too stable. An anion counts only if it holds its electron, in ωB97M-V and at its own structure, since the energy of one that doesn't depends on the basis.", "shared_terms": "Every method's value includes the same spin–orbit shift, from two-component X2C with Boettger's screening, in a split-valence basis, with 30% exact and 70% non-collinear Slater exchange, whose spin part is scaled where a transition metal's spin would otherwise change. In tests that scaling itself lowered a state by up to 0.14 eV (2% of an ionisation energy), and which states had it isn't recorded. The shift can also miss much of a degenerate level's lowering, which matters most in small radicals of heavy metals. Adiabatic values and thresholds are for 0 K, with the same unscaled zero-point energies. Vertical ones have none. An affinity is positive where the anion lies below the neutral.", "neutrals_whose_search_was_refined_in_PBE0-D3(BJ)_in_dft": ["Ti(C5Me5)(OMe)2", "Ti(OMe)2", "C5Me5", "Ti(C5Me5)(OMe)", "OCH3"]}, "checks_against_measurements": ["On 24 measured vertical ionisation energies of transition metals' compounds (d⁰ and d¹⁰ halides and oxides, metallocenes and two carbonyls), ωB97M-V is off by a mean of 0.22 eV (2.3%), which passes the limit of 5% that was set beforehand, as do its trends. It had no case like this one, so this counts as unchecked.", "On 23 measured adiabatic ionisation energies of transition metals' compounds (small oxides, carbonyls, Cp compounds and three monofluorides), ωB97M-V is off by a mean of 0.22 eV (2.9%), which passes the limit of 5% that was set beforehand, as do its trends. It had no case like this one, so this counts as unchecked.", "On 36 measured adiabatic electron affinities of transition metals' compounds (mostly oxides and carbonyls, with only two halides), ωB97M-V is off by a mean of 0.20 eV (9.8%), which passes the limit of 12% that was set beforehand, as do its trends. It had no case like this one, so this counts as unchecked.", "On 14 measured vertical detachment energies (two thirds of them of metal halides' closed-shell anions), ωB97M-V is off by a mean of 0.13 eV (2.7%), but that is too few to judge. It gave no value for 1 more. Its mean signed error is -2.0%, and its largest is 0.22 eV. Its differences between related molecules are 17% off, and 5 of the 5 that are clearly not zero have the right sign. The other methods' mean errors are PBE0-D3(BJ) 11.1% on 14, r²SCAN-D4 15.0% on 14, B2GP-PLYP-D3(BJ) 5.4% on 14, CCSD(T) 1.2% on 14.", "On 16 measured thresholds of dissociative ionisation (of halomethanes, three hydrides and three carbonyls), ωB97M-V is off by a mean of 0.25 eV (2.1%), which passes the limit of 3% that was set beforehand, as do its trends. It had no case like this one, so this counts as unchecked.", "Vertical affinities and the other thresholds have no check of their own."], "check_of_the_search": "120 of these molecules, of up to 25 atoms, were drawn at random and calculated again from other starts, with twice the search. Of 63 main-group ones, 59 kept their ionisation energies and adiabatic affinity within 0.05 eV (about 0.5% of an ionisation energy), and in 1 a value changed by over 0.2 eV or only one search found the ion. Of 57 with a transition metal, 54 kept their ionisation energies and adiabatic affinity within 0.05 eV (about 0.5% of an ionisation energy), and in none a value changed by over 0.2 eV or only one search found the ion.", "check_in_a_second_code": "Psi4 1.11 repeated ωB97M-V's single points for 56 small molecules drawn at random, from its own first guess and with no search for the electronic state. Of 99 adiabatic ionisation energies and affinities, 88 agree within 0.02 eV (about 0.2% of an ionisation energy, or 1% of an affinity), and 9 differ by over 0.1 eV. In 8 of those Psi4's total energies are the higher, as they would be if it stopped in a higher state. The median difference is 0.3 meV. ", "doubts": ["Some of these results are doubtful; see the notes after them."], "ionisation": {"vertical_ionisation_energy": {"eV": {"ωB97M-V": 6.17, "PBE0-D3(BJ)": 6.0, "r²SCAN-D4": 5.79, "B2GP-PLYP-D3(BJ)": 5.73}, "agreement": "They agree on its sign, and span 0.44 eV (7% of ωB97M-V's).", "of_which_eV": {"spin–orbit": 0.0}}, "adiabatic_ionisation_energy": {"eV": {"ωB97M-V": 6.02, "PBE0-D3(BJ)": 5.86, "r²SCAN-D4": 5.71, "B2GP-PLYP-D3(BJ)": 5.62}, "agreement": "They agree on its sign, and span 0.40 eV (7% of ωB97M-V's).", "of_which_eV": {"zero-point": 0.04, "spin–orbit": 0.0}}, "the_ion's_relaxation_from_the_neutral's_structure_in_ωB97M-V_eV": -0.19, "the_orbital_that_is_emptied_in_ωB97M-V": {"percent_on": {"Ti 3d": 83, "Ti 4s": 10}, "rms_radius_Å": 1.2, "without_that_electron_it_is_a": "singlet"}}, "attachment": {"adiabatic_electron_affinity": {"eV": {"ωB97M-V": -0.05, "PBE0-D3(BJ)": -0.17, "r²SCAN-D4": -0.05, "B2GP-PLYP-D3(BJ)": -0.1}, "agreement": "They leave its sign open, as one is within 0.05 eV of zero, and span 0.12 eV.", "of_which_eV": {"zero-point": 0.12, "spin–orbit": 0.0}}, "anion's_vertical_detachment_energy": {"eV": {"ωB97M-V": 0.05, "PBE0-D3(BJ)": -0.07, "r²SCAN-D4": 0.03, "B2GP-PLYP-D3(BJ)": 0.03}, "agreement": "They leave its sign open, as one is within 0.05 eV of zero, and span 0.12 eV.", "of_which_eV": {"spin–orbit": 0.0}}, "the_extra_electron's_orbital_in_the_relaxed_anion_in_ωB97M-V": {"percent_on": {"Ti 3d": 72, "Ti 4s": 16, "C 2p": 6}, "rms_radius_Å": 1.8, "without_that_electron_it_is_a": "doublet"}, "notes": ["At the neutral's structure, Ti(C5Me5)(OMe)2⁻ isn't bound in these calculations, so no vertical affinity is given.", "In ωB97M-V the anion lies above the neutral and a free electron, so it's at best metastable."]}, "breaking": {"a_threshold_is": "The least energy that an electron has to bring, for two parts at rest in their lowest forms. An ion can appear later than that, since no barrier or rate of breaking is calculated, and attachment happens only at the molecule's resonances, which aren't calculated either. A negative threshold means that the step gives out energy. To break a bond into neutrals or an ion pair, an electron usually has to excite the molecule first, which can take several eV more than the energy given. Only the breaks that are listed were calculated, and another, such as one within a ligand or the loss of H2 or HX, may need less.", "breaks": [{"parts": [{"species": "Ti(OMe)2", "name": "dimethoxotitanium", "spins": {"Ti(OMe)2": "triplet", "Ti(OMe)2⁺": "doublet", "Ti(OMe)2⁻": "doublet"}, "in_ωB97M-V_eV": {"adiabatic ionisation energy": 6.35, "adiabatic electron affinity": 0.58}}, {"species": "C5Me5", "name": "pentamethylcyclopentadienyl radical", "spins": {"C5Me5": "doublet", "C5Me5⁺": "triplet", "C5Me5⁻": "singlet"}, "in_ωB97M-V_eV": {"adiabatic ionisation energy": 6.84, "adiabatic electron affinity": 1.26}}], "thresholds": [{"bond dissociation energy at 0 K": "Ti(C5Me5)(OMe)2 → Ti(OMe)2 + C5Me5", "eV": {"ωB97M-V": 3.89, "PBE0-D3(BJ)": 3.81, "r²SCAN-D4": 3.79, "B2GP-PLYP-D3(BJ)": 4.03}, "agreement": "They agree on its sign, and span 0.24 eV (6% of ωB97M-V's).", "of_which_eV": {"zero-point": -0.16, "spin–orbit": 0.0}}, {"dissociative ionisation": "e⁻ + Ti(C5Me5)(OMe)2 → Ti(OMe)2⁺ + C5Me5 + 2 e⁻", "eV": {"ωB97M-V": 10.24, "PBE0-D3(BJ)": 10.19, "r²SCAN-D4": 10.12, "B2GP-PLYP-D3(BJ)": 10.37}, "agreement": "They agree on its sign, and span 0.25 eV (2% of ωB97M-V's).", "of_which_eV": {"zero-point": -0.13, "spin–orbit": 0.0}, "dissociation_energy_of_Ti(C5Me5)(OMe)2⁺_into_these_in_ωB97M-V_eV": 4.22}, {"dissociative ionisation": "e⁻ + Ti(C5Me5)(OMe)2 → Ti(OMe)2 + C5Me5⁺ + 2 e⁻", "eV": {"ωB97M-V": 10.73, "PBE0-D3(BJ)": 10.51, "r²SCAN-D4": 10.4, "B2GP-PLYP-D3(BJ)": 10.74}, "agreement": "They agree on its sign, and span 0.34 eV (3% of ωB97M-V's).", "of_which_eV": {"zero-point": -0.14, "spin–orbit": 0.0}, "dissociation_energy_of_Ti(C5Me5)(OMe)2⁺_into_these_in_ωB97M-V_eV": 4.71}, {"dissociative attachment": "e⁻ + Ti(C5Me5)(OMe)2 → Ti(OMe)2⁻ + C5Me5", "eV": {"ωB97M-V": 3.31, "PBE0-D3(BJ)": 3.42, "r²SCAN-D4": 3.45, "B2GP-PLYP-D3(BJ)": 3.64}, "agreement": "They agree on its sign, and span 0.33 eV (10% of ωB97M-V's).", "of_which_eV": {"zero-point": -0.2, "spin–orbit": 0.0}, "dissociation_energy_of_Ti(C5Me5)(OMe)2⁻_into_these_in_ωB97M-V_eV": 3.26}, {"dissociative attachment": "e⁻ + Ti(C5Me5)(OMe)2 → Ti(OMe)2 + C5Me5⁻", "eV": {"ωB97M-V": 2.63, "PBE0-D3(BJ)": 2.61, "r²SCAN-D4": 2.63, "B2GP-PLYP-D3(BJ)": 2.72}, "agreement": "They agree on its sign, and span 0.11 eV (4% of ωB97M-V's).", "of_which_eV": {"zero-point": -0.2, "spin–orbit": 0.0}, "dissociation_energy_of_Ti(C5Me5)(OMe)2⁻_into_these_in_ωB97M-V_eV": 2.58}, {"ion pair": "e⁻ + Ti(C5Me5)(OMe)2 → Ti(OMe)2⁺ + C5Me5⁻ + e⁻", "eV": {"ωB97M-V": 8.98, "PBE0-D3(BJ)": 8.99, "r²SCAN-D4": 8.96, "B2GP-PLYP-D3(BJ)": 9.05}, "agreement": "They agree on its sign, and span 0.09 eV (1% of ωB97M-V's).", "of_which_eV": {"zero-point": -0.17, "spin–orbit": 0.0}}]}, {"parts": [{"species": "Ti(C5Me5)(OMe)", "name": "methoxo(pentamethylcyclopentadienyl)titanium", "spins": {"Ti(C5Me5)(OMe)": "triplet", "Ti(C5Me5)(OMe)⁺": "doublet", "Ti(C5Me5)(OMe)⁻": "doublet"}, "in_ωB97M-V_eV": {"adiabatic ionisation energy": 5.48, "adiabatic electron affinity": 0.13}}, {"species": "OCH3", "name": "methoxy radical", "spins": {"OCH3": "doublet", "OCH3⁺": "singlet", "OCH3⁻": "singlet"}, "in_ωB97M-V_eV": {"adiabatic ionisation energy, to OCH3⁺ (rearranged)": 7.17, "adiabatic electron affinity": 1.46}, "notes": ["OCH3⁺ has 1 stretched or broken C–H bond (1.89 Å) and 1 new O–H contact at a bonding distance (0.98 Å).", "In the search's def2-SVP, the lowest form with the neutral's bonds is a triplet 3.5 eV higher, which may not be a minimum."]}], "thresholds": [{"bond dissociation energy at 0 K": "Ti(C5Me5)(OMe)2 → Ti(C5Me5)(OMe) + OCH3", "eV": {"ωB97M-V": 4.45, "PBE0-D3(BJ)": 4.32, "r²SCAN-D4": 4.45, "B2GP-PLYP-D3(BJ)": 4.58}, "agreement": "They agree on its sign, and span 0.26 eV (6% of ωB97M-V's).", "of_which_eV": {"zero-point": -0.19, "spin–orbit": 0.0}}, {"dissociative ionisation": "e⁻ + Ti(C5Me5)(OMe)2 → Ti(C5Me5)(OMe)⁺ + OCH3 + 2 e⁻", "eV": {"ωB97M-V": 9.93, "PBE0-D3(BJ)": 9.76, "r²SCAN-D4": 9.93, "B2GP-PLYP-D3(BJ)": 10.0}, "agreement": "They agree on its sign, and span 0.24 eV (2% of ωB97M-V's).", "of_which_eV": {"zero-point": -0.16, "spin–orbit": 0.0}, "dissociation_energy_of_Ti(C5Me5)(OMe)2⁺_into_these_in_ωB97M-V_eV": 3.91}, {"dissociative ionisation": "e⁻ + Ti(C5Me5)(OMe)2 → Ti(C5Me5)(OMe) + OCH3⁺ (rearranged) + 2 e⁻", "eV": {"ωB97M-V": 11.62, "PBE0-D3(BJ)": 11.69, "r²SCAN-D4": 11.89, "B2GP-PLYP-D3(BJ)": 11.76}, "agreement": "They agree on its sign, and span 0.27 eV (2% of ωB97M-V's).", "of_which_eV": {"zero-point": -0.08, "spin–orbit": 0.0}, "dissociation_energy_of_Ti(C5Me5)(OMe)2⁺_into_these_in_ωB97M-V_eV": 5.6}, {"dissociative attachment": "e⁻ + Ti(C5Me5)(OMe)2 → Ti(C5Me5)(OMe)⁻ + OCH3", "eV": {"ωB97M-V": 4.32, "PBE0-D3(BJ)": 4.25, "r²SCAN-D4": 4.31, "B2GP-PLYP-D3(BJ)": 4.66}, "agreement": "They agree on its sign, and span 0.41 eV (9% of ωB97M-V's).", "of_which_eV": {"zero-point": -0.24, "spin–orbit": 0.0}, "dissociation_energy_of_Ti(C5Me5)(OMe)2⁻_into_these_in_ωB97M-V_eV": 4.27}, {"dissociative attachment": "e⁻ + Ti(C5Me5)(OMe)2 → Ti(C5Me5)(OMe) + OCH3⁻", "eV": {"ωB97M-V": 2.99, "PBE0-D3(BJ)": 2.95, "r²SCAN-D4": 3.06, "B2GP-PLYP-D3(BJ)": 3.08}, "agreement": "They agree on its sign, and span 0.13 eV (4% of ωB97M-V's).", "of_which_eV": {"zero-point": -0.22, "spin–orbit": 0.0}, "dissociation_energy_of_Ti(C5Me5)(OMe)2⁻_into_these_in_ωB97M-V_eV": 2.94}, {"ion pair": "e⁻ + Ti(C5Me5)(OMe)2 → Ti(C5Me5)(OMe)⁺ + OCH3⁻ + e⁻", "eV": {"ωB97M-V": 8.47, "PBE0-D3(BJ)": 8.39, "r²SCAN-D4": 8.54, "B2GP-PLYP-D3(BJ)": 8.51}, "agreement": "They agree on its sign, and span 0.15 eV (2% of ωB97M-V's).", "of_which_eV": {"zero-point": -0.19, "spin–orbit": 0.0}}]}], "notes": ["In ωB97M-V the lowest dissociative ionisation here is e⁻ + Ti(C5Me5)(OMe)2 → Ti(C5Me5)(OMe)⁺ + OCH3 + 2 e⁻, at 9.93 eV. It's the lowest in the other methods too.", "In ωB97M-V the lowest dissociative attachment here is e⁻ + Ti(C5Me5)(OMe)2 → Ti(OMe)2 + C5Me5⁻, at 2.63 eV. It's the lowest in the other methods too."]}, "structures": [{"species": "Ti(C5Me5)(OMe)2", "spin": "doublet", "⟨S²⟩_in_ωB97M-V": 0.75, "in_ωB97X-D3(BJ)": {"parts": [{"part": "Ti", "count": 1, "Hirshfeld_charge_e": 0.42, "Hirshfeld_spin": 0.92}, {"part": "C5Me5", "count": 1, "distances_Å": {"Ti–C": [2.323, 2.34, 2.341, 2.342, 2.343]}, "Hirshfeld_charge_e": 0.03, "Hirshfeld_spin": 0.08}, {"part": "OMe", "count": 2, "distances_Å": {"Ti–O": 1.82}, "Hirshfeld_charge_e": -0.22, "Hirshfeld_spin": 0.0}], "angles_degrees": {"C5Me5–Ti–O": [123], "O–Ti–O": [114]}, "zero_point_energy_eV": 8.381, "atoms_Å": "Ti 0.000 0.000 0.000; C 1.367 2.981 0.832; C 0.524 2.274 -0.192; C -0.895 2.139 -0.138; C -1.801 2.725 0.909; C -1.307 1.434 -1.308; C -2.727 1.105 -1.669; C -0.146 1.103 -2.060; C -0.123 0.347 -3.360; C 0.990 1.624 -1.368; C 2.423 1.514 -1.809; H 1.329 4.074 0.686; H 2.421 2.675 0.768; H 1.022 2.771 1.856; H -2.110 3.749 0.638; H -2.717 2.127 1.032; H -1.304 2.779 1.889; H -2.779 0.280 -2.392; H -3.311 0.809 -0.785; H -3.230 1.976 -2.122; H 0.840 -0.161 -3.514; H -0.282 1.024 -4.217; H -0.911 -0.420 -3.394; H 2.724 2.390 -2.408; H 3.105 1.451 -0.948; H 2.588 0.619 -2.426; C 2.514 -0.116 1.913; O 1.339 -0.309 1.194; H 2.376 0.634 2.713; H 2.840 -1.060 2.386; H 3.335 0.234 1.259; C -2.107 -2.206 -0.833; O -1.115 -1.414 -0.265; H -3.115 -1.841 -0.564; H -2.035 -2.215 -1.937; H -2.021 -3.251 -0.482"}}, {"species": "Ti(C5Me5)(OMe)2⁺", "spin": "singlet", "spins_relaxed": ["singlet", "triplet"], "starts_relaxed": {"by the learned potential": 34, "by DFT": 5}, "in_ωB97X-D3(BJ)": {"parts": [{"part": "Ti", "count": 1, "Hirshfeld_charge_e": 0.67}, {"part": "C5Me5", "count": 1, "distances_Å": {"Ti–C": [2.274, 2.277, 2.287, 2.309, 2.312]}, "Hirshfeld_charge_e": 0.45}, {"part": "OMe", "count": 2, "distances_Å": {"Ti–O": 1.755}, "Hirshfeld_charge_e": -0.06}], "angles_degrees": {"C5Me5–Ti–O": [123], "O–Ti–O": [114]}, "zero_point_energy_eV": 8.419, "atoms_Å": "Ti 0.000 0.000 0.000; C 1.018 3.164 0.619; C 0.233 2.280 -0.305; C -1.156 1.952 -0.160; C -2.058 2.434 0.941; C -1.550 1.144 -1.274; C -2.936 0.640 -1.545; C -0.390 0.898 -2.056; C -0.317 0.075 -3.311; C 0.715 1.610 -1.459; C 2.116 1.639 -1.997; H 0.822 4.222 0.380; H 2.098 2.997 0.522; H 0.739 3.008 1.671; H -2.498 3.406 0.662; H -2.890 1.740 1.125; H -1.514 2.583 1.884; H -2.844 -2.229 -0.141; H -3.520 1.415 -2.067; H -2.926 -0.253 -2.183; H 0.663 -0.411 -3.427; H -0.467 0.720 -4.192; H -1.091 -0.704 -3.334; H 2.187 2.368 -2.821; H 2.841 1.937 -1.228; H 2.425 0.663 -2.399; C 2.648 0.190 1.663; O 1.424 -0.104 1.021; H 2.494 0.983 2.412; H 3.022 -0.715 2.164; H 3.388 0.529 0.921; C -1.823 -2.521 -0.429; O -0.916 -1.494 -0.083; H -3.472 0.395 -0.617; H -1.787 -2.700 -1.515; H -1.545 -3.444 0.101"}}, {"species": "Ti(C5Me5)(OMe)2⁻", "spin": "singlet", "spins_relaxed": ["singlet", "triplet"], "electronic_energies_of_other_low_spins_over_this_one_eV": {"triplet": {"ωB97M-V": 0.09, "PBE0-D3(BJ)": -0.03, "r²SCAN-D4": 0.11, "B2GP-PLYP-D3(BJ)": 0.23}}, "starts_relaxed": {"by the learned potential": 60, "by DFT": 6}, "in_ωB97X-D3(BJ)": {"parts": [{"part": "Ti", "count": 1, "Hirshfeld_charge_e": 0.22}, {"part": "C5Me5", "count": 1, "distances_Å": {"Ti–C": [2.297, 2.334, 2.335, 2.379, 2.379]}, "Hirshfeld_charge_e": -0.5}, {"part": "OMe", "count": 2, "distances_Å": {"Ti–O": 1.889}, "Hirshfeld_charge_e": -0.36}], "angles_degrees": {"C5Me5–Ti–O": [124], "O–Ti–O": [112]}, "zero_point_energy_eV": 8.265, "atoms_Å": "Ti 0.000 0.000 0.000; C 1.418 2.915 0.780; C 0.572 2.247 -0.269; C -0.854 2.124 -0.192; C -1.761 2.877 0.741; C -1.255 1.412 -1.371; C -2.679 1.049 -1.691; C -0.100 1.067 -2.124; C -0.085 0.312 -3.425; C 1.036 1.586 -1.440; C 2.469 1.477 -1.885; H 1.296 4.014 0.765; H 2.487 2.698 0.638; H 1.144 2.560 1.788; H -1.997 3.894 0.362; H -2.714 2.346 0.883; H -1.301 2.991 1.735; H -2.736 0.319 -2.512; H -3.175 0.596 -0.816; H -3.270 1.934 -1.992; H 0.881 -0.192 -3.580; H -0.262 0.979 -4.291; H -0.861 -0.469 -3.445; H 2.793 2.371 -2.451; H 3.149 1.363 -1.028; H 2.617 0.598 -2.531; C 2.605 -0.170 1.822; O 1.368 -0.347 1.255; H 2.589 0.566 2.657; H 3.005 -1.119 2.244; H 3.365 0.195 1.094; C -2.013 -2.271 -0.956; O -1.139 -1.487 -0.249; H -3.077 -2.012 -0.753; H -1.873 -2.189 -2.058; H -1.897 -3.350 -0.705"}}], "notes_on_the_results": {"doubts": ["The methods disagree on the spin of Ti(C5Me5)(OMe)2⁻: the triplet is lower in PBE0-D3(BJ), by up to 0.03 eV. The relaxed Ti(C5Me5)(OMe)2⁻ is taken as the singlet in every method.", "In the reference determinant of B2GP-PLYP-D3(BJ), Ti(OMe)2⁻ is a mixture of spins (⟨S²⟩ is 1.08, against 0.75 for a pure doublet), which makes B2GP-PLYP-D3(BJ) less sure.", "The methods disagree on the spin of Ti(C5Me5)(OMe)⁻: the quartet is lower in PBE0-D3(BJ) and r²SCAN-D4, by up to 0.07 eV. The relaxed Ti(C5Me5)(OMe)⁻ is taken as the doublet in every method.", "In the reference determinant of B2GP-PLYP-D3(BJ), Ti(C5Me5)(OMe)⁻ is a mixture of spins (⟨S²⟩ is 1.65, against 0.75 for a pure doublet), which makes B2GP-PLYP-D3(BJ) less sure.", "In B2GP-PLYP-D3(BJ), Ti(C5Me5)(OMe)⁻ slid away from the electronic state that it started in.", "Ti(C5Me5)(OMe)2⁻ holds its electron so weakly that more diffuse functions might bind it markedly more."]}, "run_times": ["ωB97X-D3(BJ) relaxations of a neutral species, with its vibrations, and its single points in four functionals and with spin–orbit coupling, and its ions at that structure, its Hartree–Fock orbitals and its dipole in small fields, in PySCF, 2 runs (31 to 36 atoms): 6,320 to 7,787 s each on 16 vCPUs (AMD EPYC).", "search over the ions' shapes, conformers and spins, with the learned potential OrbMol-v2, 5 runs (5 to 36 atoms): 25 to 536 s each on 4 vCPUs (AMD EPYC, Intel Xeon).", "ωB97X-D3(BJ) relaxations of a cation, with its vibrations, and its single points in four functionals and with spin–orbit coupling, in PySCF, 2 runs (31 to 36 atoms): 3,424 to 4,748 s each on 16 vCPUs (AMD EPYC).", "ωB97X-D3(BJ) relaxations of an anion, with its vibrations, and its single points in four functionals and with spin–orbit coupling, in PySCF, 2 runs (31 to 36 atoms): 4,000 to 8,367 s each on 16 vCPUs (AMD EPYC).", "ωB97X-D3(BJ) relaxations of a neutral species, with its vibrations, and its single points in four functionals and with spin–orbit coupling, and its ions at that structure, its Hartree–Fock orbitals and its dipole in small fields, in PySCF, 2 runs (5 to 11 atoms): 64 to 1,536 s each on 4 vCPUs (AMD EPYC).", "ωB97X-D3(BJ) relaxations of a cation, with its vibrations, and its single points in four functionals and with spin–orbit coupling, in PySCF, 2 runs (5 to 11 atoms): 71 to 902 s each on 4 vCPUs (AMD EPYC, Intel Xeon).", "ωB97X-D3(BJ) relaxations of an anion, with its vibrations, and its single points in four functionals and with spin–orbit coupling, in PySCF, 2 runs (5 to 11 atoms): 70 to 1,983 s each on 4 vCPUs (AMD EPYC, Intel Xeon).", "ωB97X-D3(BJ) relaxations of a neutral species, with its vibrations, and its single points in four functionals and with spin–orbit coupling, and its ions at that structure, its Hartree–Fock orbitals and its dipole in small fields, in PySCF (25 atoms): 2,127 s on 8 vCPUs (AMD EPYC).", "ωB97X-D3(BJ) relaxations of a cation, with its vibrations, and its single points in four functionals and with spin–orbit coupling, in PySCF (25 atoms): 1,708 s on 8 vCPUs (AMD EPYC).", "ωB97X-D3(BJ) relaxations of an anion, with its vibrations, and its single points in four functionals and with spin–orbit coupling, in PySCF (25 atoms): 1,566 s on 8 vCPUs (AMD EPYC)."]}